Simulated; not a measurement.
{"material": "amorphous Si₃₆N₃₅C₂₉ at 2.756 g/cm³", "nominal_atomic_percent": {"C": 29.0, "N": 35.0, "Si": 36.0}, "how_its_cells_were_made": "Learned potentials (NEPs) cooled 6 melts of about 100 atoms (starting temperature 4300 to 4600 K) at 9.4 to 150 K/ps, at the stated density. Of several coolings of each, the amorphous one of lowest energy was annealed by the learned potential PET-MAD. The amorphous ones were 6 from NEP89. VASP, in r²SCAN+rVV10 without spin, then relaxed each glass's atoms at 0 K. Springs hindered gas molecules from forming while it was hot. The density is an input. So fast a quench leaves far more dangling bonds than a real film has, and the composition may really crystallise or unmix.", "cell": "Number 3 of 6. One cell's values scatter about the glass's.", "atoms_in_the_cell": {"C": 28, "N": 34, "Si": 35}, "structure": {"method": "A learned potential's quench, last relaxed in r²SCAN+rVV10 by our DFT code.", "cubic_cell_side_angstrom": 10.266, "positions_angstrom": {"C": [[5.34, 7.57, 9.48], [2.98, 3.54, 3.92], [4.55, 2.77, 7.91], [4.6, 5.03, 0.55], [1.6, 8.02, 1.22], [4.23, 5.35, 5.25], [5.12, 4.97, 8.43], [0.65, 3.13, 1.85], [3.73, 2.36, 3.09], [3.85, 2.97, 1.72], [9.8, 9.15, 7.99], [4.03, 3.04, 9.33], [0.24, 1.21, 8.88], [4.13, 4.58, 4.13], [6.24, 9.76, 3.09], [1.02, 1.57, 1.74], [10.17, 0.27, 7.89], [3.65, 4.83, 6.5], [4.52, 8.51, 9.02], [1.37, 9.21, 0.24], [4.47, 4.29, 1.69], [4.52, 4.44, 9.54], [5.21, 0.12, 3.53], [2.35, 5.14, 6.77], [7.32, 9.12, 2.78], [4.84, 4.15, 7.22], [7.01, 0.16, 6.21], [5.12, 4.69, 2.99]], "N": [[1.74, 2.17, 6.86], [0.84, 1.45, 4.66], [10.2, 4.14, 8.27], [3.36, 0.18, 8.11], [6.1, 0.36, 7.07], [6.32, 1.42, 9.72], [2.42, 9.81, 3.46], [1.92, 5.61, 2.0], [7.88, 5.03, 5.53], [0.41, 4.9, 4.34], [7.82, 5.76, 9.16], [6.44, 2.23, 1.76], [7.86, 0.04, 5.39], [1.12, 9.28, 5.8], [6.35, 6.99, 6.84], [3.72, 1.47, 5.54], [9.54, 5.61, 1.17], [6.27, 7.1, 4.41], [2.15, 7.17, 4.28], [8.95, 8.1, 0.45], [0.72, 6.62, 9.34], [8.3, 3.88, 2.98], [2.45, 2.96, 9.48], [6.33, 2.77, 4.77], [4.01, 8.47, 5.91], [7.42, 3.13, 7.62], [8.79, 0.57, 0.77], [3.91, 0.42, 0.84], [9.75, 9.66, 3.11], [8.45, 3.25, 0.09], [6.76, 6.56, 1.5], [8.82, 7.86, 5.27], [0.36, 6.62, 6.63], [4.37, 7.29, 2.28]], "Si": [[4.97, 1.73, 4.37], [6.23, 1.93, 8.14], [8.47, 4.09, 8.82], [3.63, 0.4, 2.6], [1.38, 6.01, 5.37], [6.59, 3.35, 3.06], [1.49, 4.31, 2.99], [3.39, 1.6, 7.21], [7.6, 1.79, 0.55], [7.51, 6.77, 5.56], [2.2, 2.72, 0.9], [3.17, 9.71, 9.81], [8.69, 9.36, 1.62], [2.48, 8.74, 4.87], [2.59, 7.18, 2.47], [1.03, 2.77, 8.41], [5.11, 6.76, 0.79], [0.89, 0.41, 3.23], [9.31, 3.94, 1.44], [6.61, 3.83, 6.17], [0.06, 8.28, 9.5], [4.95, 1.91, 0.54], [0.86, 6.4, 0.84], [8.5, 9.16, 4.17], [0.85, 5.62, 7.96], [9.02, 4.58, 4.33], [0.73, 0.66, 6.24], [10.11, 8.22, 6.48], [5.8, 6.47, 2.94], [2.25, 2.37, 5.12], [8.2, 6.52, 0.53], [4.47, 9.34, 7.38], [0.26, 0.62, 0.34], [6.32, 6.36, 8.45], [5.04, 7.04, 5.63]]}}, "density": {"method": "It's an input.", "g_per_cm3": 2.76}, "pressure": {"method": "The static pressure at that density, in r²SCAN+rVV10 by our DFT code.", "known_error": "It was within 1.5 GPa of VASP's in 19 films. It depends on the quench, and isn't a prediction of a deposited film's stress.", "gpa": -4.2}, "thermal_conductivity": {"method": "Calculated by the harmonic theory of Allen and Feldman, in r²SCAN+rVV10 without spin, by our plane-wave PAW DFT code. That relaxed the cell's atoms again at its volume, to 0.003 eV/Å, and found its force constants by perturbation theory, at 500 eV and the k-point (¼, ¼, ¼). They were interpolated to 4×4×4 wavevectors, with the long-ranged forces of the Born charges. A mode's diffusivity sums its couplings to the others by the heat flux, and we gave that sum's delta function a Gaussian's standard deviation of 2 meV, which is four spacings of the lower half of the modes. The modes have Bose–Einstein statistics, and the structure is frozen at every temperature. Anharmonicity, the long free paths of sound waves, any electrons' heat and a film's interfaces are left out.", "known_error": "It failed its check, and can read far too low. For 17 films of silicon nitride, silicon and carbon at room temperature, it gave a median 0.7 of the measured value, and 0.4 to 1.0 for eight in ten. It told them apart no better than one constant does. Hydrogenated silicon came out at a third of the measured value, and a bulk diamond-like carbon at under a tenth. Three carbon films read 0.8 to 1.5 at room temperature, and 0.4 to 0.9 at 100 K.", "cautions": ["Some of these results are doubtful; see the notes after them."], "at_300_k_w_per_m_k": 1.34, "along_x_y_and_z_at_300_k_w_per_m_k": [1.27, 1.11, 1.64], "by_temperature_w_per_m_k": {"100 K": 0.48, "150 K": 0.79, "200 K": 1.03, "250 K": 1.21, "300 K": 1.34, "400 K": 1.51, "500 K": 1.61, "600 K": 1.67}, "notes_on_the_results": {"cautions": ["In this cell, halving or doubling the Gaussian changes the value at 100 K by 22%."]}}, "dielectric_response": {"method": "Perturbation theory in r²SCAN+rVV10 by our DFT code, on a shifted 2×2×2 mesh, with the ions' part from the harmonic modes at Γ. One soft mode can dominate that part in a cell.", "known_error": "These weren't checked against measurements, and defect levels in a quenched cell's gap can inflate them. In 16 cells the electronic constant was a median 7% above that of a method in VASP, and the static one 11%.", "electronic_dielectric_constant": 5.43, "static_dielectric_constant": 9.4, "mean_born_charges_e": {"C": -0.84, "N": -2.63, "Si": 3.23}}, "run_times": ["r²SCAN+rVV10 relaxation, perturbation theory with a field and Allen–Feldman sums in our DFT code (97 atoms): 584 s on 16 vCPUs (AMD EPYC)."]}